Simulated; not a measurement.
{"formula": "MgSc2Ta3N6", "space_group": "C2/m", "property": "electric field gradients and quadrupole couplings", "method": {"name": "r²SCAN", "program": "dft", "known_error": "In our tests on 74 crystals, 83 quadrupole couplings of various elements lay typically 10% from the measured ones, and within 25% four times in five, though small ones can be far off."}, "notes": ["The gradients are for atoms at rest. Vzz is the tensor's principal value of largest size. A coupling is the size of eQVzz/h, for the isotope's tabulated quadrupole moment Q (Stone, IAEA, INDC(NDS)-0833, 2021). A site's number counts its element's sites in the structure's order.", "Spin–orbit coupling is left out, which can move the gradients at and beside Ta. In our tests it moved some heavy elements' by next to nothing, and Bi's in Bi₂Se₃ by over half."], "values": {"sites": {"Mg": {"Vzz_1e21_V_per_m2": -0.59, "asymmetry": 0.03, "isotope": "25Mg", "quadrupole_coupling_size_MHz": 2.83, "highest_NQR_line_MHz": 0.849}, "Sc": {"Vzz_1e21_V_per_m2": 0.54, "asymmetry": 0.33, "Vzz_axis": "towards a neighbouring N", "isotope": "45Sc", "quadrupole_coupling_size_MHz": 2.86, "highest_NQR_line_MHz": 0.606}, "Ta1": {"Vzz_1e21_V_per_m2": -5.29, "asymmetry": 0.46, "isotope": "181Ta", "quadrupole_coupling_size_MHz": 406, "highest_NQR_line_MHz": 85.1}, "Ta2": {"Vzz_1e21_V_per_m2": -5.66, "asymmetry": 0.07, "isotope": "181Ta", "quadrupole_coupling_size_MHz": 434, "highest_NQR_line_MHz": 92.9}, "N1": {"Vzz_1e21_V_per_m2": 1.51, "asymmetry": 0.54, "isotope": "14N", "quadrupole_coupling_size_MHz": 0.744, "highest_NQR_line_MHz": 0.659}, "N2": {"Vzz_1e21_V_per_m2": 0.84, "asymmetry": 0.64, "isotope": "14N", "quadrupole_coupling_size_MHz": 0.414, "highest_NQR_line_MHz": 0.377}}}, "structure": {"cell": {"a": 5.336, "b": 9.288, "c": 5.468, "beta": 108.85}, "sites": [["Mg", "2a", 0, 0, 0], ["Sc", "4g", 0, 0.3342, 0], ["Ta", "2d", 0, 0.5, 0.5], ["Ta", "4h", 0, 0.154, 0.5], ["N", "4i", 0.2471, 0, 0.7578], ["N", "8j", 0.2494, 0.3341, 0.7397]], "relaxed_in": "r²SCAN", "starting_structure": "a calculated one from the Alexandria database"}, "ground_state": {"method": "r²SCAN", "program": "dft", "energy_above_hull_meV_per_atom": 112, "magnetic_order": "none"}, "notes_on_the_results": {"notes": ["At Mg, Ta1, Ta2, N1 and N2, a coarser mesh of k-points may change the gradient by up to a quarter, or by 0.04 × 10²¹ V/m² where it is small."]}, "run_times": {"this_property": ["r²SCAN single point with electric field gradients, 2 runs (12 atoms): 11 s (9×9×9 k-mesh) and 21 s (1,470 k-points) on 16 vCPUs (AMD EPYC)."]}}